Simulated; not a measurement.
{"molecule": "InH3(NMe3)", "what": "The cross section and rate for the ionisation of trihydrido(trimethylamine)indium by electrons, with its polarisability, in the gas", "formula": "C3H12InN", "ligands": {"NMe3": "trimethylamine"}, "about": "Each species is calculated as one molecule in vacuum, in its lowest form found. Molecules are chosen to fill series, and some have never been made.", "series": ["The ions of MH3(NMe3), in the gas", "The ions of In(NMe3)X3, in the gas", "The ions of InH3L (L neutral), in the gas", "The ions of InHₙ(NMe3), in the gas"], "method": {"structure": "The lowest form found of the neutral, a singlet, from starts that the learned potential OrbMol-v2 proposed. It was relaxed in ωB97X-D3(BJ), in PySCF.", "cross_section": "The binary-encounter-Bethe (BEB) model of Kim and Rudd (Phys. Rev. A 50, 3954), a formula with no fitted constant, on the binding and kinetic energies of Hartree–Fock orbitals from PySCF 2.15.1. Those are in def2-TZVP. The level with the largest share (100%) of the orbital that ωB97X-D3(BJ)'s ion lacks is moved to ωB97M-V's vertical ionisation energy, as is any that lies above that, and the others keep Hartree–Fock's energies, which are often too deep. The rates depend strongly on those levels, so they're rougher than the peak. It's the total over all the ions that a collision gives, but leaves out excitation followed by autoionisation. Orbitals of like energies are listed together. Atoms beyond Ne have that basis uncontracted, and SBKJC core potentials, after Huo and Kim (Chem. Phys. Lett. 319, 576). Ionisation from those cores is left out.", "on_G₀W₀'s_levels": "The same sum, on ωB97X-D3(BJ)'s orbitals in that basis, with their binding energies from PySCF's G₀W₀ (density-fitted, by analytic continuation), and with no level moved. Each estimates a band of the photoelectron spectrum, without spin–orbit coupling, though beyond about 20 eV a real band often breaks up into satellites. Levels that DFT puts deeper than 40 eV only keep DFT's energies, and are marked so. A level's make-up is Löwdin's, in the free atoms' orbitals.", "dipole_and_polarisability": "ωB97M-V without its VV10 term, in PySCF, with all electrons in x2c-TZVPPall and diffuse functions. The polarisability is the electronic part alone, from the dipole in small static fields."}, "checks_against_measurements": ["On 13 measured peak cross sections of main-group molecules (etchants, CO2 and halides of Si, Ga, Ge and Sn), BEB on Hartree–Fock's levels is off by a mean of 1.54 Å² (20.6%), and it misses the limits that were set beforehand (20% in values, 50% in their differences, and 85% of those with the right sign). Its mean signed error is -9.8%, and its largest is 3.71 Å². Its differences between related molecules are 38% off, and 10 of the 11 that are clearly not zero have the right sign. On those 13, BEB on G₀W₀'s levels is off by 22.7%, and misses the limits too. On 7 more (alcohols, oxides of nitrogen and C2H2), which are too few to judge, the two are off by 12.5% and 20.6%, or 16.1% and 19.5% with a rough value for SiMe4.", "The rates, and the cross sections away from the peak, aren't checked.", "On 240 measured photoelectron bands up to 20 eV, of 50 small closed-shell molecules with no metal (matched in order), G₀W₀ is off by a mean of 0.24 eV (1.6%) and at most 1.0 eV, which passes the limit of 3% that was set beforehand. On 58 measured first bands of closed shells, many with heavy atoms, G₀W₀ is off by a mean of 0.15 eV (1.3%) and at most 0.5 eV, which passes the limit of 3% that was set beforehand. Radicals' aren't checked.", "On 16 measured polarisabilities (of hydrides, halides, three metallocenes and OsO4), ωB97M-V is off by a mean of 0.31 Å³ (3.6%), which passes the limit of 6% that was set beforehand, as do its trends. It had no case like this one, so this counts as unchecked."], "vertical_ionisation_energy_eV": {"ωB97M-V": 9.54, "PBE0-D3(BJ)": 9.25, "r²SCAN-D4": 9.07, "B2GP-PLYP-D3(BJ)": 9.36, "CCSD(T)": 9.49}, "Hartree–Fock_orbitals_[binding_eV,kinetic_eV,electrons]": [[10.1, 18.1, 4, "moved to the ionisation energy"], [11.3, 40.7, 2], [14.2, 18.9, 2], [14.6, 35.4, 4], [14.9, 29.5, 2], [15.8, 27.9, 4], [18.1, 31.2, 4], [19.0, 26.6, 2], [22.9, 39.6, 2], [26.5, 97.6, 4], [26.8, 115.2, 6], [26.9, 68.8, 4], [34.7, 46.6, 2], [96.1, 89.6, 6], [143.4, 59.7, 2], [306.8, 435.9, 6], [424.9, 601.9, 2]], "BEB_cross_section_Å²": {"10 eV": 0.184, "12 eV": 1.06, "15 eV": 2.49, "20 eV": 5.68, "30 eV": 10.5, "50 eV": 14.5, "70 eV": 15.4, "100 eV": 15.1, "200 eV": 12.1, "500 eV": 7.27, "1000 eV": 4.46}, "its_peak": {"eV": 75, "Å²": 15.5}, "BEB_rate_coefficient_for_Maxwellian_electrons_m³_per_s": {"kT = 2 eV": {"value": 4.9e-16, "with_the_methods'_highest_and_lowest_ionisation_energies": [4.9e-16, 6.5e-16]}, "kT = 3 eV": {"value": 3.6e-15, "with_the_methods'_highest_and_lowest_ionisation_energies": [3.6e-15, 4.3e-15]}, "kT = 5 eV": {"value": 2.2e-14, "with_the_methods'_highest_and_lowest_ionisation_energies": [2.2e-14, 2.4e-14]}, "kT = 10 eV": {"value": 1.1e-13, "with_the_methods'_highest_and_lowest_ionisation_energies": [1.1e-13, 1.1e-13]}}, "on_G₀W₀'s_levels": {"G₀W₀_levels_[binding_eV,kinetic_eV,electrons,make-up]": [[9.7, 19.0, 4, "66% H 1s, 29% In 5p"], [10.3, 42.9, 2, "52% N 2p, 27% H 1s"], [13.5, 19.7, 2, "45% H 1s, 43% In 5s"], [13.8, 35.7, 4, "51% C 2p, 29% H 1s"], [14.1, 30.3, 2, "58% C 2p, 40% H 1s"], [15.0, 28.6, 4, "60% C 2p, 35% H 1s"], [16.9, 32.3, 4, "49% C 2p, 23% H 1s"], [17.4, 26.2, 2, "44% C 2p, 25% N 2p"], [20.7, 41.1, 2, "36% H 1s, 23% C 2s"], [23.2, 118.0, 10, "97% In 4d"], [23.9, 40.7, 4, "45% C 2s, 28% H 1s"], [29.7, 47.3, 2, "44% N 2s, 25% C 2s"], [84.0, 89.9, 6, "100% In 4p", "DFT's"], [127.1, 60.5, 2, "99% In 4s", "DFT's"], [280.8, 435.5, 6, "99% C 1s", "DFT's"], [393.8, 601.4, 2, "100% N 1s", "DFT's"]], "BEB_cross_section_Å²": {"10 eV": 0.117, "12 eV": 1.07, "15 eV": 2.7, "20 eV": 6.33, "30 eV": 11.7, "50 eV": 16.1, "70 eV": 17.0, "100 eV": 16.5, "200 eV": 13.3, "500 eV": 7.91, "1000 eV": 4.84}, "its_peak": {"eV": 74, "Å²": 17.0}, "BEB_rate_coefficient_for_Maxwellian_electrons_m³_per_s": {"kT = 2 eV": 5e-16, "kT = 3 eV": 3.8e-15, "kT = 5 eV": 2.4e-14, "kT = 10 eV": 1.2e-13}, "agreement": "Its first level, at 9.68 eV, is 1% above ωB97M-V's vertical ionisation energy without its spin–orbit shift. Its peak is 10% above that on Hartree–Fock's levels, and its rate at kT = 3 eV is 6% above theirs."}, "in_ωB97M-V": {"dipole_moment_D": 4.46, "mean_polarisability_Å³": 13.4}, "atoms_in_ωB97X-D3(BJ)_Å": "In 0.000 0.000 0.000; H 0.262 -1.003 1.396; H -1.210 -0.480 -1.152; H 0.442 1.679 0.090; C 3.069 -0.421 -0.442; N 1.865 -0.721 -1.226; C 1.879 0.003 -2.503; C 1.734 -2.167 -1.447; H 3.122 0.661 -0.254; H 3.015 -0.941 0.525; H 3.983 -0.742 -0.976; H 2.743 -0.300 -3.124; H 0.949 -0.206 -3.051; H 1.936 1.083 -2.309; H 2.591 -2.562 -2.024; H 1.683 -2.682 -0.477; H 0.805 -2.369 -1.998", "run_times": ["ωB97X-D3(BJ) relaxations of a neutral species, with its vibrations, and its single points in four functionals and with spin–orbit coupling, and its ions at that structure, its Hartree–Fock orbitals and its dipole in small fields, in PySCF (17 atoms): 437 s on 8 vCPUs (AMD EPYC).", "ωB97X-D3(BJ) single points of a neutral and its cation, with the neutral's Hartree–Fock orbitals and G0W0 levels, in PySCF (17 atoms): 93 s on 4 vCPUs (AMD EPYC)."]}